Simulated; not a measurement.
{"formula": "MgScNpO6", "space_group": "P-31c", "property": "band gap", "method": {"name": "HSE06, without phonons or spin–orbit coupling, but for the values that name the coupling", "program": "dft", "known_error": "In our three tests on gaps that end in an empty f level, HSE06 without spin–orbit coupling lay 0 to 1.1 eV above the measured optical gap."}, "notes": ["The change that spin–orbit coupling makes to the gap is from HSE06 made self-consistent with it."], "values": {"band_gap_eV": 2.85, "gap_type": "direct", "valence_top_at": "Γ", "conduction_bottom_at": "Γ", "least_direct_gap_eV": 2.85, "band_gap_with_spin_orbit_eV": 2.53, "least_direct_gap_with_spin_orbit_eV": 2.53}, "structure": {"cell": {"a": 5.262, "c": 9.084}, "sites": [["Mg", "2c", "1/3", "2/3", 0.25], ["Sc", "2b", 0, 0, 0], ["Np", "2d", "2/3", "1/3", 0.25], ["O", "12i", 0.0099, 0.3432, 0.6319]], "relaxed_in": "r²SCAN", "starting_structure": "a calculated one from the Alexandria database"}, "ground_state": {"method": "r²SCAN", "program": "dft", "energy_above_hull_meV_per_atom": 100, "band_gap_eV": 1.17, "band_gap_with_spin_orbit_eV": 0.95, "magnetic_order": "none"}, "notes_on_the_results": {"notes": ["The conduction bands are as low at A, to within 0.01 eV."]}, "run_times": {"this_property": ["HSE06 single point with band energies (18 atoms, 75 k-points, bands at 3 k-points): 91 s on 16 vCPUs (Intel Xeon).", "HSE06 single point (18 atoms, 32 k-points): 37 s on 16 vCPUs (Intel Xeon).", "HSE06+SOC single point (18 atoms, 32 k-points): 7.5 min on 16 vCPUs (Intel Xeon).", "Together these used 2.6 vCPU-hours."]}}